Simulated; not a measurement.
{"formula": "Ta2PtSe2S4", "space_group": "C2/m", "property": "orbital make-up of the electronic states", "method": {"name": "r²SCAN+rVV10, with Löwdin's projections of the states", "program": "our DFT code", "known_error": "In our tests on 61 crystals, our DFT code and VASP agreed within 0.05 eV on a centre and 1 point on a share nine times in ten, but another choice of orbitals often changes a share by 10 to 60% of itself, and typically moves a centre by 0.1 eV, or by 0.3 for an early metal's d and 0.7 for a metal's p."}, "notes": ["Our DFT code projects the states on free atoms' orbitals, made orthogonal by Löwdin's method, and our own script averages over energy, so counts and shares are approximate.", "A shell's centre is the mean energy of the middle 80% of its filled states, over all its element's atoms, and its marks are the means around their 10% and 90% points. Its count includes its share of the bonds, so a formally empty shell has one too.", "Energies are from the Fermi level, and states are counted down to −12 eV, or −17 for Ta 5d, Se 4p and S 3p. A shell may have gaps between its marks, so its centre is a mean and needn't be a level. Weight in a distant band can pull a mark far out, and the centre too.", "Densities of states are of both spins, and are converged to about 5%, except beside narrow peaks and in dips. Those at the Fermi level are averaged over about 0.1 eV, so beside a steep edge they take in its tail.", "The rest of the states lies in shells that aren't named, such as most elements' outer s, or in no orbital, as between the atoms. Most metals' empty p shells aren't projected on, so their neighbours' counts and shares take in part of that weight.", "These states are calculated without spin–orbit coupling, which would split Pt 5d, Se 4p and Ta 5d."], "structure": {"cell": {"a": 12.248, "b": 3.308, "c": 9.991, "beta": 115.13}, "sites": [["Pt", "2a", 0, 0, 0], ["Ta", "4i", 0.3188, 0, 0.706], ["Se", "4i", 0.0029, 0, 0.2475], ["S", "4i", 0.2092, 0, 0.1265], ["S", "4i", 0.3322, 0, 0.4531]], "relaxed_in": "r²SCAN+rVV10", "starting_structure": "a calculated one from the Open Quantum Materials Database"}, "values": {"filled_shells": {"Pt 5d": {"electrons_per_atom": 8.6, "centre_eV": -3.55, "lower_mark_eV": -6.0, "upper_mark_eV": -1.5}, "Ta 5d": {"electrons_per_atom": 3.7, "centre_eV": null, "lower_mark_eV": null, "upper_mark_eV": -1.5}, "Se 4p": {"electrons_per_atom": 4.3, "centre_eV": -3.48, "lower_mark_eV": -6.1, "upper_mark_eV": -1.4}, "S 3p": {"electrons_per_atom": 4.4, "centre_eV": -3.73, "lower_mark_eV": -6.3, "upper_mark_eV": -1.5}}, "states_at_the_fermi_level_per_eV_per_atom": 0.13, "mean_states_per_eV_per_atom_in_ranges_from_the_fermi_level": {"−1.5 to 0 eV": 0.32, "−0.3 to 0 eV": 0.12, "0 to 0.3 eV": 0.12, "0 to 1.5 eV": 0.24}, "shares_at_the_fermi_level_percent": {"Ta 5d": 49, "Se 4p": 16, "S 3p": 15, "Pt 5d": 9, "the rest": 11}, "states_at_the_fermi_level_per_eV_per_atom_of_its_element": {"Pt 5d": 0.11, "Ta 5d": 0.28, "Se 4p": 0.092, "S 3p": 0.043}}, "ground_state": {"method": "r²SCAN+rVV10", "program": "our DFT code", "energy_above_hull_meV_per_atom": 22, "magnetic_order": "none"}, "notes_on_the_results": {"notes": ["Part of Ta 5d lies far down, among the s bands, which pull its lower mark down to −10.9 eV, and can pull its centre too, which comes out at −4.15 eV, so neither is given as a value.", "Within 1.5 eV of the Fermi level the density of states, per eV and atom and averaged over about 0.1 eV, is highest (1.06) at the lower end of that range. Within 1.5 eV of the Fermi level it is lowest (0.086) at −0.25 eV."]}, "run_times": {"this_property": ["Our DFT code, r²SCAN+rVV10 single point with density of states (9 atoms, 11×11×11 k-mesh, 21×21×21 k-mesh for the density of states): 2.0 min on 16 vCPUs (AMD EPYC)."]}}